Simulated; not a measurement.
{"formula": "VCr2B6", "space_group": "P6/mmm", "property": "magnetic moments under pressure", "method": {"name": "r²SCAN, from cells of slightly less and more volume with the shape and atoms relaxed, at 0 K", "program": "dft", "known_error": "In our tests of r²SCAN on three strongly magnetic metals, the net moment's fall with pressure was within 12% of the measured one in two of them, but three times too small in YFe₂, and in 29 crystals whose d ln m/d ln V was 1 or more, another meta-GGA found no magnetic order in half, and typically differed by a factor of two in the rest."}, "notes": ["The remaining notes are on the crystal's structure and ground state.", "r²SCAN can give a metal moments that are too large, or that the real one lacks, and can choose the wrong order."], "values": {"log_moment_slope_with_log_volume": 1.9, "hydrostatic_bulk_modulus_GPa": 244}, "structure": {"cell": {"a": 5.143, "c": 3.066}, "sites": [["V", "1a", 0, 0, 0], ["Cr", "2c", "1/3", "2/3", 0], ["B", "6k", 0.3339, 0, 0.5]], "relaxed_in": "r²SCAN", "starting_structure": "a calculated one from the Alexandria database"}, "ground_state": {"method": "r²SCAN", "program": "dft", "energy_above_hull_meV_per_atom": 0, "magnetic_order": "antiferromagnetic"}, "notes_on_the_results": {"notes": ["With 2% less and more volume (steps of 0.02 in ln V), and the shape and atoms relaxed, in the same magnetic order, the pressure changes by +5.08 and −4.67 GPa, which is a bulk modulus of 244 GPa. Each 1% of volume changes a by 0.28% and c by 0.45%.", "The integral of the spin density's size, which is 0.53 μB per atom, changes by −3.86% when squeezed and by +3.73% when stretched, so d ln m/d ln V is 1.90."]}, "run_times": {"this_property": ["r²SCAN relaxation in a fixed cell, 5 runs (9 atoms, 1,600 k-points, spin-polarised): from 5 s (1 step) to 17 s (3 steps) on 16 vCPUs, summing to 67 s."]}}